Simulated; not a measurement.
{"formula": "Sr2MnHfS5", "space_group": "Cmc2_1", "property": "magnetic ground state among collinear orders", "method": {"name": "r²SCAN", "program": "dft", "known_error": "On insulators without a U in our tests, it told rightly whether a magnet has a net moment or is an antiferromagnet in 124 of 135, missed measured ordered moments by 0.4 μB on average, and gave an order to 9 of 22 that really have none. Its competing phases and elements may have used one too. Put on one zero, their energies agreed within 0.13 meV per atom in nine of ten, but about one magnetic run in fifty ended in another state."}, "notes": ["The moments are spins alone, and a site's is that within a sphere whose radius is about 0.4 of its atom's shortest bond.", "A label such as S3 counts that element's sites, in the structure's order.", "The values with spin–orbit coupling rest on a further run, with no atom moved and the spins started along c. All the others leave it out."], "caution": "Some of these results are doubtful; see the notes after them.", "structure": {"cell": {"a": 3.903, "b": 17.074, "c": 12.56}, "sites": [["Sr", "4a", 0, 0.1006, 0], ["Sr", "4a", 0, 0.1276, 0.3618], ["Mn", "4a", 0, 0.4412, 0.2281], ["Hf", "4a", 0, 0.2136, 0.6496], ["S", "4a", 0, 0.0641, 0.6208], ["S", "4a", 0, 0.2787, 0.0122], ["S", "4a", 0, 0.302, 0.286], ["S", "4a", 0, 0.3579, 0.6728], ["S", "4a", 0, 0.5009, 0.3945]], "relaxed_in": "r²SCAN", "starting_structure": "a calculated one from the Alexandria database"}, "values": {"magnetic_order": "antiferromagnetic", "kind_of_order_is_decided_in_this_method": true, "net_moment_μB_per_formula_unit": 0.0, "site_moments_μB": {"Mn": [4.03, -4.03], "S3": [0.04, -0.04]}, "with_spin_orbit": {"sizes_of_spin_moments_μB": {"Mn": 4.03}}, "without_it_on_the_same_k_points": {"sizes_of_spin_moments_μB": {"Mn": 4.03}}, "list_of_orders": [{"order": "the ground state's order (spins opposed in all of the Mn–Mn pairs at 3.91 Å, none at 6.60 Å and half at 8.75 Å)", "energy_meV_per_magnetic_atom": -62}, {"order": "spins opposed in all of the Mn–Mn pairs at 3.91 Å, half at 6.60 Å and half at 8.75 Å", "energy_meV_per_magnetic_atom": -61}, {"order": "spins opposed in all of the Mn–Mn pairs at 3.91 Å, all at 6.60 Å and half at 8.75 Å", "energy_meV_per_magnetic_atom": -60}, {"order": "spins opposed in none of the Mn–Mn pairs at 3.91 Å, all at 6.60 Å and all at 8.75 Å", "energy_meV_per_magnetic_atom": -4.8}, {"order": "parallel spins", "energy_meV_per_magnetic_atom": 0}]}, "ground_state": {"method": "r²SCAN", "program": "dft", "energy_above_hull_meV_per_atom": 24}, "notes_on_the_results": {"notes": ["By their coarse meshes of k-points, the list's energies can be several meV off.", "Spins are opposed in all of the Mn–Mn pairs at 3.90 Å. The spins form alternating (110) layers, 3.8 Å apart.", "This is the lowest state found from nine collinear starts. The list's distances and energies, per Mn, are from rougher runs with fewer k-points, on the structure relaxed from parallel spins. With the two compared states relaxed and with the full k-points, this state lies 66 meV per Mn below parallel spins. The list leaves out further states, from −3.5 up.", "Without a U, the gap in r²SCAN of a compound with moments on an open d shell can be several times too narrow."]}}